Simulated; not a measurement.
{"formula": "Al2GeO4", "space_group": "Ama2", "property": "large polarons", "method": {"name": "r²SCAN, by Fröhlich's model and Feynman's solution of it, from the band masses, the Born charges and the vibrations at Γ", "program": "dft", "known_error": "In our tests on six simple semiconductors and halides, the electrons' coupling lay within 20% of the value that follows from measurements in five (listed by Devreese, arXiv:cond-mat/0004497) and was half of it in CuCl (whose measured phonon we took from memory), and holes, edges of d or f bands and compounds of Pb, Bi or Po weren't tested."}, "notes": ["Masses are in electron masses, at the polar phonons' energy from each band edge, and α is the Fröhlich coupling. The model leaves out short-range forces, which can trap a carrier whatever its α.", "Here k is in the reciprocal vectors of the cell that is given.", "The remaining notes are on the crystal's structure and ground state.", "The gap in r²SCAN is typically 20 to 30% too narrow, by our tests."], "structure": {"cell": {"a": 8.102, "b": 9.571, "c": 4.963}, "sites": [["Al", "8c", 0.0522, 0.1677, 0], ["Ge", "4b", 0.25, 0.0825, 0.4914], ["O", "4a", 0, 0, 0.0708], ["O", "4b", 0.25, 0.1882, 0.1622], ["O", "8c", 0.0763, 0.2042, 0.6511]], "relaxed_in": "r²SCAN", "starting_structure": "a guess, made by putting other elements into another crystal's structure, and relaxing or resizing it with learned potentials"}, "values": {"electron_frohlich_coupling": 2.72, "electron_polaron_binding_meV": 194, "electron_polaron_mass_m_e": 1.8, "hole_frohlich_coupling": 4.91, "hole_polaron_binding_meV": 363, "hole_polaron_mass_m_e": null, "mean_longitudinal_polar_phonon_meV": 69}, "ground_state": {"method": "r²SCAN", "program": "dft", "energy_above_hull_meV_per_atom": 139, "magnetic_order": "none"}, "notes_on_the_results": {"notes": ["ε∞ is 3.11 and ε₀ is 7.46, and 1/ε∞ − 1/ε₀, as a mean over directions, is 0.185. The longitudinal polar modes that screen most lie between 26 and 129 meV. One mean stands for them only roughly.", "Electrons, at Γ: the conductivity mass is 1.0, and α uses ⟨√m⟩² = 1.0. Summed over the polar modes, α is 2.72, and with a mean phonon of 69 meV the length √(ħ/2mω) is 7.4 Å. The polaron is bound by 194 meV, and its mass is 1.8. Another valley at the zone-boundary point k = (0, 0.5, 0.5), 0.10 eV further from the gap, is left out.", "Holes, at the zone-boundary point k = (0, 0.5, 0.5): the conductivity mass is 3.5, and α uses ⟨√m⟩² = 3.3. Summed over the polar modes, α is 4.91, and with a mean phonon of 69 meV the length √(ħ/2mω) is 4.1 Å. The polaron is bound by 363 meV, and its mass is 17. With the band's anisotropy, the coupling adds to the polaron's mass, to first order, as α = 6.12 would in a round band. By direction and band, the masses run from about 1.2 to 9.5 or more, so one mass stands for them only roughly. The polaron's mass counts as no value, since at so strong a coupling it rises steeply with any error in α, and the carrier may trap itself.", "Each band within 0.12 eV of an edge is calculated out to 0.4 Å⁻¹ from it, and interpolated smoothly between the calculated directions. The conductivity mass is from the carriers' mean squared speed in those bands, by Boltzmann's weights. Their kT is set to two fifths of the phonons' energy, so that a parabolic band's current would be carried at that energy.", "For the coupling and the range of masses, a band is taken as a parabola in each direction, which understates α and the polaron's mass where it flattens further out. Where it doesn't reach the phonons' energy, the parabola is fitted where it comes nearest to that, and is rough. In the coupling, a split-off band counts by its Boltzmann factor at 300 K, or is left out if it's over 0.04 eV away and flat in some direction. A polaron's mass is the conductivity mass times the factor that Feynman's whole solution gives for the ellipsoid that best fits its band."]}, "run_times": {"this_property": ["r²SCAN DFPT Γ-point phonons, permittivity and Born charges with their ground state (14 atoms, 48 k-points, further k-points of its own for the field's response): 27 s on 16 vCPUs (AMD EPYC).", "r²SCAN single point with band energies, 4 runs (14 atoms, 48 k-points): from 10 s (bands at 1 k-point) to 17 s (bands at 56 k-points) on 4 vCPUs (AMD EPYC), summing to 51 s.", "r²SCAN single point with band energies (14 atoms, 48 k-points, bands at 105 k-points): 9 s on 16 vCPUs (AMD EPYC).", "Together these used 13 vCPU-minutes."]}}